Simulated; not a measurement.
{"formula": "BaZn(CN2)2", "space_group": "Pbca", "property": "phonon spectrum", "method": {"name": "harmonic phonons by finite displacements in r²SCAN", "program": "The DFT code for the forces and phonopy 4.13 for the interpolation, with our own scripts for the force constants and sums", "known_error": "In our tests of r²SCAN on insulators without moments, the highest optical frequency at Γ, without any longitudinal shift, was typically 1.3% from the measured one (91 crystals) and the entropy at 298 K 1.2% (62), with nine in ten within about 6 and 4%, but one soft polar mode was 30% too low."}, "notes": ["The force constants are from frozen waves at 8 distinct wavevectors, on a superlattice that is at least 13 Å across.", "The LO–TO splitting is from Born charges and ε∞ found by perturbation theory with r²SCAN.", "The optical frequencies at Γ are without the shift of the longitudinal modes.", "The sums over the modes are given whether or not the crystal survives to each temperature, and leave out anharmonicity and thermal expansion.", "An instability between the calculated wavevectors could be missed, as could a weak one to a uniform strain.", "The Debye temperature is that of a Debye spectrum with the same mean frequency, and can lie far from the usual one, which rests on the sound waves.", "The dispersion's lines are in the reciprocal axes of the conventional cell, and run from Γ up to the wave that doubles the primitive cell. A point with * is interpolated, which is least sure for the lowest branches, and can make a real mode imaginary. At ζ = 0 the longitudinal modes have their shift for that direction. Only the lowest and the highest modes are listed, and … stands for the rest.", "Wavevectors q are in the reciprocal axes of the conventional cell.", "The remaining notes are on the crystal's structure and ground state.", "The gap in r²SCAN is typically 20 to 30% too narrow, by our tests."], "structure": {"cell": {"a": 6.882, "b": 11.915, "c": 11.934}, "sites": [["Ba", "8c", 0.0385, 0.1599, 0.1283], ["Zn", "8c", 0.2217, 0.5816, 0.8753], ["C", "8c", 0.0209, 0.1122, 0.4245], ["C", "8c", 0.0967, 0.6329, 0.6699], ["N", "8c", 0.0086, 0.5809, 0.5973], ["N", "8c", 0.0917, 0.6523, 0.0068], ["N", "8c", 0.132, 0.0763, 0.3519], ["N", "8c", 0.1861, 0.6841, 0.7428]], "relaxed_in": "r²SCAN", "starting_structure": "a measured one from the Crystallography Open Database"}, "values": {"has_imaginary_modes": false, "highest_frequency_cm-1": 2145, "optical_frequencies_at_gamma_cm-1": [51, 58, 58, 60, 64, 64, 65, 65, 72, 73, 73, 78, 78, 81, 82, 82, 83, 85, 86, 87, 87, 98, 99, 99, 101, 107, 114, 114, 114, 114, 115, 118, 119, 119, 119, 122, 124, 128, 128, 131, 132, 134, 137, 139, 144, 148, 152, 156, 158, 159, 163, 164, 165, 168, 170, 175, 179, 180, 180, 183, 185, 190, 192, 194, 198, 199, 200, 202, 207, 208, 209, 211, 212, 214, 214, 218, 220, 221, 229, 229, 230, 231, 233, 238, 242, 246, 249, 254, 263, 271, 272, 272, 278, 312, 314, 318, 330, 338, 340, 345, 351, 351, 351, 361, 361, 369, 369, 371, 372, 383, 384, 390, 393, 396, 396, 397, 398, 399, 399, 414, 416, 436, 436, 437, 439, 640, 640, 640, 640, 642, 643, 643, 643, 667, 668, 668, 668, 668, 668, 668, 669, 678, 679, 680, 680, 680, 680, 683, 683, 686, 686, 687, 691, 698, 698, 699, 700, 1303, 1304, 1304, 1305, 1305, 1306, 1306, 1306, 1310, 1310, 1310, 1310, 1311, 1312, 1312, 1313, 2023, 2024, 2026, 2032, 2042, 2044, 2045, 2051, 2058, 2091, 2095, 2099, 2104, 2108, 2115, 2120], "highest_longitudinal_frequency_at_gamma_cm-1": 2145, "frequencies_at_zone_boundary_cm-1": {"q = (0, 1/2, 0)": [31, 31, 35, 35, 58, 58, 63, 63, 63, 63, 70, 70, 71, 71, 78, 78, 81, 81, 84, 84, 84, 84, 84, 84, 93, 93, 100, 100, 107, 107, 112, 112, 114, 114, 120, 120, 121, 121, 128, 128, 128, 128, 129, 129, 142, 142, 142, 142, 152, 152, 153, 153, 163, 163, 165, 165, 172, 172, 173, 173, 181, 181, 185, 185, 194, 194, 195, 195, 199, 199, 207, 207, 209, 209, 209, 209, 218, 218, 219, 219, 220, 220, 233, 233, 238, 238, 243, 243, 252, 252, 262, 262, 268, 268, 278, 278, 312, 312, 334, 334, 339, 339, 348, 348, 351, 351, 361, 361, 369, 369, 372, 372, 385, 385, 393, 393, 396, 396, 398, 398, 399, 399, 414, 414, 436, 436, 439, 439, 640, 640, 640, 640, 642, 642, 643, 643, 668, 668, 668, 668, 668, 668, 669, 669, 679, 679, 680, 680, 681, 681, 683, 683, 687, 687, 691, 691, 698, 698, 699, 699, 1304, 1304, 1304, 1304, 1306, 1306, 1306, 1306, 1310, 1310, 1310, 1310, 1312, 1312, 1313, 1313, 2025, 2025, 2027, 2027, 2044, 2044, 2055, 2055, 2062, 2062, 2100, 2100, 2115, 2115, 2124, 2124], "q = (0, 0, 1/2)": [34, 34, 36, 36, 58, 58, 65, 65, 67, 67, 73, 73, 74, 74, 74, 74, 75, 75, 82, 82, 86, 86, 88, 88, 92, 92, 102, 102, 110, 110, 112, 112, 118, 118, 119, 119, 121, 121, 123, 123, 125, 125, 133, 133, 136, 136, 138, 138, 150, 150, 156, 156, 158, 158, 166, 166, 169, 169, 178, 178, 184, 184, 186, 186, 194, 194, 194, 194, 197, 197, 199, 199, 214, 214, 215, 215, 215, 215, 221, 221, 226, 226, 230, 230, 234, 234, 245, 245, 250, 250, 256, 256, 274, 274, 280, 280, 321, 321, 321, 321, 342, 342, 347, 347, 356, 356, 359, 359, 370, 370, 371, 371, 386, 386, 387, 387, 397, 397, 399, 399, 408, 408, 414, 414, 435, 435, 436, 436, 640, 640, 640, 640, 643, 643, 643, 643, 667, 667, 668, 668, 668, 668, 669, 669, 679, 679, 680, 680, 681, 681, 682, 682, 687, 687, 689, 689, 698, 698, 699, 699, 1304, 1304, 1304, 1304, 1306, 1306, 1306, 1306, 1310, 1310, 1310, 1310, 1312, 1312, 1312, 1312, 2024, 2024, 2029, 2029, 2049, 2049, 2060, 2060, 2083, 2083, 2105, 2105, 2107, 2107, 2132, 2132], "q = (0, 1/2, 1/2)": [43, 43, 43, 43, 51, 51, 51, 51, 72, 72, 72, 72, 77, 77, 77, 77, 82, 82, 82, 82, 89, 89, 89, 89, 90, 90, 90, 90, 107, 107, 107, 107, 120, 120, 120, 120, 122, 122, 122, 122, 131, 131, 131, 131, 139, 139, 139, 139, 153, 153, 153, 153, 160, 160, 160, 160, 175, 175, 175, 175, 186, 186, 186, 186, 194, 194, 194, 194, 197, 197, 197, 197, 215, 215, 215, 215, 219, 219, 219, 219, 225, 225, 225, 225, 240, 240, 240, 240, 260, 260, 260, 260, 272, 272, 272, 272, 321, 321, 321, 321, 344, 344, 344, 344, 358, 358, 358, 358, 370, 370, 370, 370, 386, 386, 386, 386, 398, 398, 398, 398, 410, 410, 410, 410, 436, 436, 436, 436, 640, 640, 640, 640, 643, 643, 643, 643, 668, 668, 668, 668, 669, 669, 669, 669, 679, 679, 679, 679, 682, 682, 682, 682, 688, 688, 688, 688, 699, 699, 699, 699, 1304, 1304, 1304, 1304, 1306, 1306, 1306, 1306, 1310, 1310, 1310, 1310, 1312, 1312, 1312, 1312, 2027, 2027, 2027, 2027, 2054, 2054, 2054, 2054, 2088, 2088, 2088, 2088, 2119, 2119, 2119, 2119], "q = (1/2, 1/2, 1/2)": [48, 48, 48, 48, 61, 61, 61, 61, 65, 65, 65, 65, 69, 69, 69, 69, 79, 79, 79, 79, 93, 93, 93, 93, 98, 98, 98, 98, 113, 113, 113, 113, 118, 118, 118, 118, 125, 125, 125, 125, 130, 130, 130, 130, 137, 137, 137, 137, 157, 157, 157, 157, 168, 168, 168, 168, 168, 168, 168, 168, 184, 184, 184, 184, 190, 190, 190, 190, 208, 208, 208, 208, 211, 211, 211, 211, 222, 222, 222, 222, 229, 229, 229, 229, 238, 238, 238, 238, 252, 252, 252, 252, 267, 267, 267, 267, 315, 315, 315, 315, 341, 341, 341, 341, 359, 359, 359, 359, 364, 364, 364, 364, 394, 394, 394, 394, 397, 397, 397, 397, 412, 412, 412, 412, 434, 434, 434, 434, 641, 641, 641, 641, 643, 643, 643, 643, 668, 668, 668, 668, 668, 668, 668, 668, 679, 679, 679, 679, 681, 681, 681, 681, 687, 687, 687, 687, 698, 698, 698, 698, 1304, 1304, 1304, 1304, 1306, 1306, 1306, 1306, 1310, 1310, 1310, 1310, 1312, 1312, 1312, 1312, 2034, 2034, 2034, 2034, 2043, 2043, 2043, 2043, 2075, 2075, 2075, 2075, 2138, 2138, 2138, 2138], "q = (1/2, 1/2, 0)": [48, 48, 48, 48, 62, 62, 62, 62, 66, 66, 66, 66, 71, 71, 71, 71, 76, 76, 76, 76, 92, 92, 92, 92, 96, 96, 96, 96, 109, 109, 109, 109, 116, 116, 116, 116, 126, 126, 126, 126, 130, 130, 130, 130, 143, 143, 143, 143, 157, 157, 157, 157, 165, 165, 165, 165, 172, 172, 172, 172, 183, 183, 183, 183, 190, 190, 190, 190, 206, 206, 206, 206, 214, 214, 214, 214, 220, 220, 220, 220, 229, 229, 229, 229, 239, 239, 239, 239, 254, 254, 254, 254, 265, 265, 265, 265, 315, 315, 315, 315, 341, 341, 341, 341, 359, 359, 359, 359, 365, 365, 365, 365, 392, 392, 392, 392, 398, 398, 398, 398, 412, 412, 412, 412, 436, 436, 436, 436, 641, 641, 641, 641, 643, 643, 643, 643, 668, 668, 668, 668, 669, 669, 669, 669, 679, 679, 679, 679, 681, 681, 681, 681, 687, 687, 687, 687, 698, 698, 698, 698, 1304, 1304, 1304, 1304, 1306, 1306, 1306, 1306, 1310, 1310, 1310, 1310, 1312, 1312, 1312, 1312, 2032, 2032, 2032, 2032, 2042, 2042, 2042, 2042, 2075, 2075, 2075, 2075, 2139, 2139, 2139, 2139], "q = (1/2, 0, 1/2)": [49, 49, 49, 49, 56, 56, 56, 56, 67, 67, 67, 67, 74, 74, 74, 74, 81, 81, 81, 81, 89, 89, 89, 89, 98, 98, 98, 98, 110, 110, 110, 110, 118, 118, 118, 118, 127, 127, 127, 127, 128, 128, 128, 128, 139, 139, 139, 139, 156, 156, 156, 156, 164, 164, 164, 164, 171, 171, 171, 171, 184, 184, 184, 184, 192, 192, 192, 192, 206, 206, 206, 206, 214, 214, 214, 214, 219, 219, 219, 219, 228, 228, 228, 228, 240, 240, 240, 240, 250, 250, 250, 250, 267, 267, 267, 267, 315, 315, 315, 315, 341, 341, 341, 341, 358, 358, 358, 358, 366, 366, 366, 366, 393, 393, 393, 393, 397, 397, 397, 397, 412, 412, 412, 412, 434, 434, 434, 434, 640, 640, 640, 640, 643, 643, 643, 643, 668, 668, 668, 668, 669, 669, 669, 669, 680, 680, 680, 680, 681, 681, 681, 681, 687, 687, 687, 687, 698, 698, 698, 698, 1304, 1304, 1304, 1304, 1306, 1306, 1306, 1306, 1310, 1310, 1310, 1310, 1312, 1312, 1312, 1312, 2032, 2032, 2032, 2032, 2048, 2048, 2048, 2048, 2072, 2072, 2072, 2072, 2139, 2139, 2139, 2139], "q = (1/2, 0, 0)": [49, 49, 54, 54, 55, 55, 58, 58, 68, 68, 68, 68, 74, 74, 74, 74, 79, 79, 81, 81, 82, 82, 90, 90, 90, 90, 98, 98, 110, 110, 110, 110, 116, 116, 117, 117, 126, 126, 128, 128, 130, 130, 132, 132, 136, 136, 146, 146, 154, 154, 159, 159, 164, 164, 166, 166, 172, 172, 176, 176, 182, 182, 186, 186, 187, 187, 193, 193, 200, 200, 207, 207, 213, 213, 215, 215, 218, 218, 219, 219, 225, 225, 233, 233, 239, 239, 241, 241, 249, 249, 256, 256, 264, 264, 267, 267, 311, 311, 320, 320, 339, 339, 341, 341, 357, 357, 360, 360, 364, 364, 367, 367, 391, 391, 392, 392, 398, 398, 400, 400, 411, 411, 412, 412, 433, 433, 438, 438, 640, 640, 641, 641, 643, 643, 643, 643, 668, 668, 668, 668, 669, 669, 669, 669, 679, 679, 679, 679, 680, 680, 682, 682, 686, 686, 688, 688, 698, 698, 698, 698, 1304, 1304, 1304, 1304, 1306, 1306, 1306, 1306, 1310, 1310, 1310, 1310, 1312, 1312, 1312, 1312, 2030, 2030, 2033, 2033, 2040, 2040, 2047, 2047, 2072, 2072, 2078, 2078, 2134, 2134, 2143, 2143]}, "dispersion_cm-1": {"(ζ, 0, 0)": {"ζ = 0": [0, 0, 0, 51, 58, 58, 60, 63, 64, 65, 65, 73, 73, 74, 78, 78, 81, "…", 2104, 2108, 2115, 2120, 2145], "ζ = 1/4*": [27, 31, 42, 54, 57, 58, 58, 60, 63, 65, 67, 68, 73, 74, 76, "…", 2090, 2120, 2135, 2136, 2142], "ζ = 1/2": [49, 49, 54, 54, 55, 55, 58, 58, 68, 68, 68, 68, 74, 74, 74, 74, 79, 79, 81, 81, 82, 82, 90, 90, 90, 90, 98, 98, 110, 110, 110, 110, "…", 2047, 2047, 2072, 2072, 2078, 2078, 2134, 2134, 2143, 2143]}, "(0, ζ, 0)": {"ζ = 0": [0, 0, 0, 51, 58, 58, 60, 63, 64, 65, 65, 72, 73, 74, 78, 78, 81, "…", 2099, 2104, 2108, 2120, 2138], "ζ = 1/4*": [16, 18, 32, 44, 50, 59, 60, 62, 64, 66, 70, 72, 73, 78, 78, "…", 2102, 2110, 2111, 2119, 2134], "ζ = 1/2": [31, 31, 35, 35, 59, 59, 63, 63, 63, 63, 70, 70, 71, 71, 78, 78, 81, 81, 84, 84, 84, 84, 84, 84, 93, 93, 100, 100, 107, 107, 112, 112, "…", 2055, 2055, 2062, 2062, 2100, 2100, 2115, 2115, 2124, 2124]}, "(0, 0, ζ)": {"ζ = 0": [0, 0, 0, 51, 58, 58, 60, 63, 64, 65, 65, 72, 73, 73, 78, 78, 81, "…", 2103, 2108, 2115, 2120, 2137], "ζ = 1/4*": [18, 18, 33, 47, 52, 59, 60, 62, 68, 68, 69, 70, 74, 74, 75, 75, 81, "…", 2103, 2109, 2110, 2126, 2135], "ζ = 1/2": [34, 34, 36, 36, 57, 57, 65, 65, 67, 67, 73, 73, 74, 74, 74, 74, 75, 75, 82, 82, 86, 86, 88, 88, 92, 92, 102, 102, 110, 110, "…", 2060, 2060, 2083, 2083, 2105, 2105, 2107, 2107, 2132, 2132]}}, "density_of_states": {"bin_width_cm-1": 200, "percent_of_modes": [36, 27, 4, 17, 0, 0, 8, 0, 0, 0, 8]}, "mean_frequency_cm-1": 532, "mean_frequency_by_element_cm-1": {"Ba": 93, "Zn": 175, "C": 857, "N": 568}, "debye_temperature_of_the_mean_frequency_K": 1020, "widest_gap_cm-1": 709, "branch_groups": [{"branches": 96, "range_cm-1": [0, 289], "kinetic_energy_percent": {"N": 44, "Ba": 25, "Zn": 20, "C": 11}}, {"branches": 28, "range_cm-1": [310, 416], "kinetic_energy_percent": {"N": 62, "C": 21, "Zn": 17}}, {"branches": 4, "range_cm-1": [433, 441], "kinetic_energy_percent": {"N": 87}}, {"branches": 8, "range_cm-1": [640, 644], "kinetic_energy_percent": {"C": 70, "N": 30}}, {"branches": 8, "range_cm-1": [667, 670], "kinetic_energy_percent": {"C": 62, "N": 38}}, {"branches": 12, "range_cm-1": [678, 691], "kinetic_energy_percent": {"C": 61, "N": 39}}, {"branches": 4, "range_cm-1": [698, 700], "kinetic_energy_percent": {"C": 59, "N": 41}}, {"branches": 16, "range_cm-1": [1303, 1314], "kinetic_energy_percent": {"N": 100}}, {"branches": 16, "range_cm-1": [2023, 2145], "kinetic_energy_percent": {"C": 71, "N": 29}}], "zero_point_energy_meV_per_atom": 98.9, "vibrational_free_energy_meV_per_atom": {"50 K": 99, "100 K": 96, "200 K": 85, "298 K": 66, "600 K": -22, "1000 K": -190}, "vibrational_entropy_J_per_K_mol_atoms": {"50 K": 2.2, "100 K": 6.8, "200 K": 14.9, "298 K": 21.1, "600 K": 34.5, "1000 K": 45.7}, "isochoric_heat_capacity_J_per_K_mol_atoms": {"50 K": 4.2, "100 K": 9.0, "200 K": 14.3, "298 K": 17.0, "600 K": 20.9, "1000 K": 22.9}, "isochoric_specific_heat_at_298_K_J_per_g_K": 0.482, "mean_on_site_force_constant_N_per_m": {"Ba": 82, "Zn": 168, "C": 869, "N": 494}, "rms_displacement_along_one_axis_at_298_K_Å": {"Ba": 0.104, "Zn": 0.109, "C": 0.104, "N": 0.12}, "rms_displacement_along_one_axis_at_0_K_Å": {"Ba": 0.04, "Zn": 0.047, "C": 0.06, "N": 0.066}, "rms_displacement_by_axis_at_298_K_Å": {"Ba": {"a": 0.111, "b": 0.102, "c": 0.098}, "Zn": {"a": 0.118, "b": 0.104, "c": 0.103}, "C": {"a": 0.111, "b": 0.102, "c": 0.1}, "N": {"a": 0.129, "b": 0.117, "c": 0.112}}}, "ground_state": {"method": "r²SCAN", "program": "dft", "energy_above_hull_meV_per_atom": 0, "magnetic_order": "none"}, "notes_on_the_results": {"notes": ["The zone's boundary is listed only where a wave doubles the cell. The softest mode there has 51% of its kinetic energy on Ba, 22% on Zn and 19% on N, and moves the atoms mostly along a."]}, "run_times": {"this_property": ["r²SCAN single point, 218 runs: from 15 s (64 atoms, 16 k-points) to 73 s (128 atoms, 8 k-points) on 16 vCPUs, summing to 2.5 h.", "r²SCAN DFPT permittivity and Born charges with their ground state (64 atoms, 12 k-points, further k-points of its own for the field's response): 42 s on 16 vCPUs (Intel Xeon).", "phonopy, phonon spectrum and thermal properties from given force constants (64 atoms): 14 s on 4 vCPUs (AMD EPYC).", "phonopy, phonon density of states from given force constants (64 atoms): 4 s on 4 vCPUs (AMD EPYC).", "phonopy, phonon dispersion from given force constants (64 atoms): 4 s on 4 vCPUs (AMD EPYC).", "Together these used 40 vCPU-hours."]}}